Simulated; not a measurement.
{"formula": "YAuOTe", "space_group": "P4/nmm", "property": "lattice thermal conductivity", "of": {"temperature_K": 300}, "method": {"name": "harmonic phonons by finite displacements in r²SCAN", "program": "Our DFT code for the forces and phonopy 4.13 for the interpolation, with our own scripts for the force constants and sums", "known_error": "In our tests of r²SCAN, 11 of 136 crystals with a measured structure had an imaginary mode, and in 7 crystals whose lowest mode was at 20i to 73i cm⁻¹, VASP's lay within 9 cm⁻¹ of it."}, "notes": ["The values leave out spin–orbit coupling.", "The remaining notes are on the crystal's structure and ground state.", "With spin–orbit coupling a gap in r²SCAN is usually too narrow, so it needn't be nearer the real one than the gap without."], "caution": "The crystal's structure or ground state is in some doubt; see the notes after the results.", "structure": {"origin_choice": 2, "cell": {"a": 4.007, "c": 10.123}, "sites": [["Y", "2c", 0.25, 0.25, 0.3946], ["Au", "2a", 0.75, 0.25, 0], ["O", "2b", 0.75, 0.25, 0.5], ["Te", "2c", 0.25, 0.25, 0.7872]], "relaxed_in": "r²SCAN", "starting_structure": "a calculated one from the Open Quantum Materials Database"}, "values": {"conductivity_W_per_m_K": null}, "ground_state": {"method": "r²SCAN", "program": "our DFT code", "energy_above_hull_meV_per_atom": 137, "magnetic_order": "none"}, "notes_on_the_results": {"notes": ["No conductivity was calculated, since the Boltzmann equation needs every phonon to be real.", "There are imaginary modes at 6 of the 8 wavevectors that were calculated. The lowest calculated mode is 46i cm⁻¹ at Γ. It has 53% of its kinetic energy on Au and 36% on Te, and moves the atoms mostly perpendicular to c. So the crystal would distort at 0 K, unless zero-point motion prevents it. Heat can make such a structure stable, which harmonic phonons can't show.", "The remaining notes are on the crystal's structure and ground state.", "Without spin–orbit coupling, a narrow gap in r²SCAN of a compound of Sb, Te, Hg or Tl can be too wide as well as too narrow."]}, "run_times": {"this_property": ["Our DFT code, r²SCAN single point, 9 runs (8 atoms, 128 k-points): 11 to 39 s each on 4 vCPUs (Intel Xeon), summing to 4.1 min.", "Our DFT code, r²SCAN single point, 23 runs: from 13 s (16 atoms, 64 k-points) to 54 s (32 atoms, 32 k-points) on 16 vCPUs (Intel Xeon), summing to 11 min.", "Our DFT code, r²SCAN DFPT permittivity and Born charges with their ground state (8 atoms, 128 k-points, 1,024-point k-mesh for the density and further k-points of its own for the field's response): 69 s on 16 vCPUs (Intel Xeon).", "phonopy, phonon spectrum and thermal properties from given force constants (8 atoms): 2 s on 4 vCPUs (AMD EPYC).", "phonopy, phonon density of states from given force constants (8 atoms): 1 s on 4 vCPUs (AMD EPYC).", "Together these used 3.5 vCPU-hours."]}}